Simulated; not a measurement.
{"formula": "La2Ag3In5", "space_group": "Cmc2_1", "property": "plasma frequency and Fermi velocity", "method": {"name": "r²SCAN", "program": "The DFT code and BoltzTraP2 26.3.1", "known_error": "In our tests on 28 metals, its plasma frequencies missed the measured ones by 13% in the median and were mostly too high, most of all in the magnets Fe and FeSn, at 1.7 and 2.6 times the measured."}, "notes": ["BoltzTraP2 interpolated the bands from 1347 irreducible k-points. The sums over the Fermi surface are at 300 K, without spin–orbit coupling. The plasma frequency is Drude's, unscreened. All electrons are taken to have one mean free path λ, which isn't calculated. Correlations that make electrons heavier are left out."], "values": {"plasma_frequency_eV": 2.98, "rms_fermi_velocity_1e5_m_per_s": 4.49, "resistivity_times_mean_free_path_1e-16_ohm_m2": 26.7, "lowest_plasma_frequency_eV": 1.87, "highest_plasma_frequency_eV": 3.69, "resistivity_times_mean_free_path_along_best_axis_1e-16_ohm_m2": 18.1, "resistivity_times_mean_free_path_along_worst_axis_1e-16_ohm_m2": 60.3}, "structure": {"cell": {"a": 4.815, "b": 27.075, "c": 7.492}, "sites": [["La", "4a", 0, 0.0147, 0], ["La", "4a", 0, 0.327, 0.0227], ["Ag", "4a", 0, 0.1059, 0.7185], ["Ag", "4a", 0, 0.2756, 0.527], ["Ag", "4a", 0, 0.4489, 0.796], ["In", "4a", 0, 0.1037, 0.3225], ["In", "4a", 0, 0.2058, 0.8212], ["In", "4a", 0, 0.2103, 0.228], ["In", "4a", 0, 0.379, 0.5045], ["In", "4a", 0, 0.4493, 0.1915]], "relaxed_in": "r²SCAN", "starting_structure": "a calculated one from the Alexandria database"}, "ground_state": {"method": "r²SCAN", "program": "dft", "energy_above_hull_meV_per_atom": 9, "magnetic_order": "none"}, "notes_on_the_results": {"notes": ["The plasma frequency is 3.69 eV along a, 3.09 along c and 1.87 along b, with a root mean square of 2.98. On their own k-mesh, these sums have 0.41 states per eV and atom at the Fermi level.", "The resistivity times λ is 18.1 × 10⁻¹⁶ Ω m² along a, 24.8 along c and 60.3 along b, with a harmonic mean of 26.7."]}, "run_times": {"this_property": ["r²SCAN single point with band energies, 10 runs (20 atoms, 120 k-points): from 23 s (bands at 43 k-points) to 4.9 min (bands at 674 k-points) on 16 vCPUs, summing to 22 min.", "BoltzTraP2, band interpolation and Boltzmann transport, 5 runs (20 atoms): from 2 s (8 bands, 43 irreducible k-points) to 11 s (10 bands, 1,347 irreducible k-points) on 4 vCPUs (Intel Xeon), summing to 23 s.", "Together these used 5.8 vCPU-hours."]}}